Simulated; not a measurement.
{"formula": "Tl2AgPaTe4", "space_group": "P2/m", "property": "spin–orbit splittings at the band edges", "method": {"name": "r²SCAN with spin–orbit coupling", "program": "dft", "known_error": "In our tests on 11 semiconductors with no atom heavier than tellurium, r²SCAN's split-off energies were typically 5% under the measured ones (in Carrier and Wei, arXiv:cond-mat/0403409), while its gaps are usually too narrow, and its spin splittings have had only one test against measurement (Sakano et al., arXiv:1205.3005)."}, "notes": ["The bands, and so the gap, were made self-consistent with spin–orbit coupling, with no atom moved.", "The crystal has an inversion, which with time reversal keeps every level twofold, so no band's spins are split.", "Coordinates of k are in the reciprocal axes of the conventional cell.", "The remaining notes are on the crystal's structure and ground state.", "Few compounds of Pa have been made, so a missing competing phase is likelier than usual.", "The ground state's two gaps alone don't show whether spin–orbit coupling has inverted the bands.", "r²SCAN+rVV10 puts Cu's and Ag's filled d levels too high, so such a compound's gap is typically 0.6 to 1.1 eV too narrow, and can close.", "With spin–orbit coupling a gap in r²SCAN+rVV10 is usually too narrow, unless the bands are inverted, so it needn't be nearer the real one than the gap without."], "caution": "Some of these results are doubtful; see the notes after them.", "structure": {"cell": {"a": 7.221, "b": 4.437, "c": 8.52, "beta": 107.69}, "sites": [["Tl", "1a", 0, 0, 0], ["Tl", "1e", 0.5, 0.5, 0], ["Ag", "1f", 0, 0.5, 0.5], ["Pa", "1g", 0.5, 0, 0.5], ["Te", "2m", 0.2442, 0, 0.7109], ["Te", "2n", 0.2642, 0.5, 0.2844]], "relaxed_in": "r²SCAN+rVV10", "starting_structure": "a calculated one from the Alexandria database"}, "values": {"r²SCAN_gap_without_the_coupling_eV": 0.29, "r²SCAN_gap_with_the_coupling_eV": 0.12, "valence_top_at": "Γ", "conduction_bottom_at": "zone-boundary point k = (0.5, 0.5, −0.5)", "valence_spin_splitting_meV": 0, "valence_spin_splitting_coefficient_α_eV_Å": 0, "conduction_spin_splitting_meV": 0, "conduction_spin_splitting_coefficient_α_eV_Å": 0}, "ground_state": {"method": "r²SCAN+rVV10", "program": "dft", "energy_above_hull_meV_per_atom": 54, "magnetic_order": "none"}, "notes_on_the_results": {"notes": ["In so narrow a gap the coupling may have inverted the bands, which this calculation doesn't check.", "Without the coupling, neither edge is a threefold level that lies clear of the other bands, so no split-off energy is given."]}, "run_times": {"this_property": ["r²SCAN single point, 2 runs (8 atoms): 8 s (36 k-points) and 23 s (140 k-points) on 4 vCPUs (Intel Xeon).", "r²SCAN single point with band energies (8 atoms, 96 k-points, bands at 165 k-points): 17 s on 16 vCPUs (Intel Xeon).", "r²SCAN single point with band energies, 2 runs (8 atoms, 96 k-points): 16 s (bands at 15 k-points) and 22 s (bands at 49 k-points) on 4 vCPUs (Intel Xeon).", "r²SCAN+SOC single point with band energies (8 atoms, 60 k-points, with a search for the band edges over many further k-points): 11 s on 16 vCPUs (AMD EPYC).", "Together these used 12 vCPU-minutes."]}}